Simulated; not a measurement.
{"formula": "ZrP2S6", "space_group": "P4_2/m", "property": "point defect", "of": {"defect": "N on S's site", "site": ["S", "8k", 0.207, 0.3066, 0.1791]}, "method": {"name": "r²SCAN supercell at one k-point, searched from several starting structures in PBEsol, corrected for its size, and set against HSE06's band edges", "program": "VASP 6.6.1, with our DFT code for the band edges and the permittivity, and pydefect 0.10.1 for the correction", "known_error": "Twenty-four acceptors' levels were 0.26 eV from measured ones on average, and mostly too deep; formation energies were 0.5 eV off for Schottky and Frenkel pairs, nearly all in halides, and a like calculation of neutral oxygen vacancies was 0.8 eV off."}, "notes": ["N₂ is taken as no richer than at 1000 K and 1 bar, and all else is at 0 K.", "The remaining notes are on the crystal's structure and ground state.", "The gap in r²SCAN is typically 20 to 30% too narrow, by our tests."], "caution": "Some of these results are doubtful; see the notes after them.", "values": {"host_band_gap_eV": 2.5, "stable_charges": [1, -1], "further_charges_may_be_stable": true, "transition_levels": [{"charges": "+1/-1", "above_valence_band_eV": 0.71, "below_conduction_band_eV": 1.8}], "formation_energy_with_fermi_level_at_valence_band_top_eV": {"+2": 1.92, "+1": 1.51, "-1": 2.92}, "formation_energy_with_fermi_level_in_mid_gap_eV": 1.67, "growth_for_these_energies": {"favours_the_defect": "most", "chemical_potentials_from_elements_at_0_K_eV": {"N": -1.03, "S": -0.45}, "in_equilibrium_with": ["N₂ gas at 1000 K and 1 bar", "elemental P", "solid ZrS₂ from the Materials Project"]}}, "structure": {"cell": {"a": 6.8, "c": 9.548}, "sites": [["Zr", "2e", 0, 0, 0.25], ["P", "4j", 0.0554, 0.3431, 0], ["S", "4j", 0.1807, 0.8405, 0], ["S", "8k", 0.207, 0.3066, 0.1791]], "relaxed_in": "r²SCAN", "starting_structure": "a calculated one from the Materials Project"}, "ground_state": {"method": "r²SCAN", "program": "our DFT code", "energy_above_hull_meV_per_atom": 0, "magnetic_order": "none"}, "notes_on_the_results": {"notes": ["Charges from +3 to −1 were calculated, in a supercell of 54 atoms whose images lie 9.6 Å apart. There, at one mean-value k-point, away from Γ, VASP relaxed 15 defect structures with PBEsol, and then, with r²SCAN, the best at each charge that the defect held. A relaxation stops, often at its first step in the second functional, once it is predicted to gain under 4 meV more in the first or 8 meV in the second, and that gain is counted. One that runs out of steps may have up to 50 meV left. The size correction (after Kumagai and Oba) uses a static permittivity of 7.3 to 11.9 by axis. Of two sites it is on the one that is lowest at a charge of −1, by 0.28 eV in PBEsol. Its other charges were started only there, and on another site its levels may differ.", "Aligned by the mean electrostatic potential, HSE06's valence-band top lies 0.38 eV below r²SCAN's, and its conduction-band bottom 0.21 eV above r²SCAN's, whose gap is 1.92 eV with the supercell's settings. Unless it is said below, a deep level stays put while those edges move, so its depth changes by that edge's shift.", "The level (+1/−1) takes more than one electron at once, but there the charge 0 lies 0.01 eV higher with its hole self-trapped (and its self-interaction taken out), so near that a negative U isn't shown.", "At a charge of −1, it has 1 P at 1.57 Å, where S had 1 P at 2.01 Å, and lies 0.5 Å off the site. At a charge of +1, it has 1 P at 1.55 Å, where S had 1 P at 2.01 Å, and lies 1.4 Å off the site, and one S atom has moved 1.2 Å away from the defect's site.", "The following capture's numbers are only for information, and aren't settled, since one of its two states is never stable. At a charge of 0 the defect can capture an electron from the conduction-band bottom, which frees 1.81 eV. The atoms then move, by 5.0 amu^½ Å in mass-weighted distance, and give 0.73 eV to phonons, so the emission peaks at 1.08 eV. Of that relaxation, 0.13 eV is the correction for the cell's size, mostly for the ions' polarisation beyond it. The motion and its forces are only those within the cell. By the forces that set off that motion, the phonons' mean energy is 37 meV, and so the Huang–Rhys factor is 19. That makes the band 0.39 eV wide at half its height in the cold, and 0.49 eV at 300 K. The two states' parabolas cross 0.40 eV up, which is the classical barrier to capture without light. Any error in HSE06's gap passes into these energies. This capture is at the level (0/−1), 0.70 eV above the valence-band top and 1.81 eV below the conduction-band bottom. That isn't among the levels above, since the state at a charge of 0 misses being stable by 0.01 eV where it comes nearest. In that state the hole traps itself. It is shared by two S, which close from 3.08 to 2.78 Å and hold 41% and 18% of its orbital.", "With the Fermi level at the valence-band top, the formation energy is 2.23 eV at a charge of 0. By these runs that charge is never stable.", "At a charge of +2, where it isn't stable, the last carriers may be the band's own, which only so small a cell holds near the defect. Only the nearest neighbours are listed, so longer bonds may be left out. HSE06 often makes so wide a gap too narrow, by a few tenths of an eV or, in the widest, by over 2 eV, so levels may lie further from one edge or both than is given, and one just inside the true gap may be missed. The edges' error also passes into the formation energies of charged states, and of those with a shallow or localised carrier.", "Another form of this crystal is 1 meV per atom lower, so this one may be unstable to a distortion that this supercell can't hold."]}, "run_times": {"this_property": ["Our DFT code, r²SCAN single point (18 atoms, 36 k-points): 9 s on 4 vCPUs (AMD EPYC).", "Our DFT code, HSE06 single point with band energies (18 atoms, 32 k-points, bands at 2 k-points): 99 s on 16 vCPUs (AMD EPYC).", "Our DFT code, r²SCAN single point with band energies (18 atoms, 54 k-points, bands at 4 k-points): 12 s on 4 vCPUs (AMD EPYC).", "Our DFT code, r²SCAN DFPT Γ-point phonons, permittivity and Born charges with their ground state (18 atoms, 36 k-points, further k-points of its own for the field's response): 63 s on 16 vCPUs (AMD EPYC).", "pydefect, finite-size charge corrections, 29 runs: 2 to 6 s each on 4 vCPUs, summing to 97 s.", "Its runs, timed or not, include those on the perfect crystal, and any on an element, but not those behind its hull of competing phases."]}}